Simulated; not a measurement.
{"material": "amorphous Si₂N₂O", "defect": "interstitial Li", "method": "These results are calculated by density functional theory, in the hybrid HSE06 unless a key names another functional. The film is modelled by 6 periodic cells, with no surface, which were chosen from 32 for a low energy, a wide gap and few dangling bonds. First the learned potential PET-MAD-S 1.6 quenched 1 from the melt at about 60 K/ps, with springs to keep hot anions from pairing; learned NEP potentials quenched 5 from the melt at about 4 K/ps and a chosen density, with springs against gas molecules, and the learned PET-MAD-S 1.6 annealed those. r²SCAN then aged each by keeping whichever of over 100 local disturbances lowered it, and r²SCAN+rVV10 relaxed it to zero stress. Plain r²SCAN then relaxed its atoms once more. Each site is a random hollow of a cell. The film only relaxes about the defect, and isn't melted or annealed with it, so an impurity that was there during growth may be bonded otherwise. The search can move the defect by a bond or more, and to another place at each charge. Our plane-wave PAW DFT code relaxed each charge at fixed volume and spin, first in r²SCAN (500 eV) from distorted starts and from the neighbouring charges' structures, and then in HSE06 (450 eV) from the best of those, at the k-point (¼, ¼, ¼), with Γ too for the band edges. Spin–orbit coupling and zero-point motion are left out. Charged cells have Kumagai and Oba's correction, and vertical levels that of Gake et al., both in our own code, with the film's dielectric constants from perturbation theory in r²SCAN, at Γ in one to three of its cells.", "known_error": "In our tests, mostly on vacancies, H and main-group guests in oxides and nitrides, a site's thermodynamic level in HSE06 moved by 0.05 eV in VASP at the same structures (root mean square), by 0.2 in a cell four times as large, and by 0.2 with 60% more starts, which moved a mean of six sites by 0.1. Most hardly moved, and a few by 1 eV or more. Those starts moved HSE06's vertical levels by 0.4 eV, and formation energies in both HSE06 and r²SCAN by 0.2, apart from two sites in Si₃N₄. Where we compared them, HSE06's gaps of such cells lay from about 1.5 eV under measured ones (SiO₂ and AlN) to about 1 over (Nb₂O₅), so whether a level near an edge is in a real film's gap isn't settled.", "check_against_measurements": "We found no measured level of an identified defect in an amorphous nitride. In HSE06, eleven vertical levels in amorphous oxides were 0.9 eV from measured absorption, photoemission and detrapping energies (root mean square), which misses our bar of 0.6, though an absorption also has the attraction that these leave out. The error in a change was 1.2 eV, against 2.1 for predicting none. HSE06's thermodynamic levels in two silicate glasses failed against redox potentials in melts: under 80% of pairs were in order, and changes were worse than predicting none. A melt compensates each charge and these cells don't, and the errors follow the defect's charge, by about 1 eV for each unit.", "definitions": "A level is the Fermi level at which two relaxed charges are equal in energy, whatever barrier lies between them. A vertical level keeps the atoms of its first charge, and has no attraction between electron and hole. Each method's edges are its own highest filled and lowest empty levels of the same cell with nothing added. They can be tail states, and they and the film's own traps can lie on the miscoordinated atoms that a fast quench leaves. U is the level at which a charge gains an electron less that at which it loses one. It is given only at sites where every carrier is on or beside the defect, and the spin on the Li changes in both steps with no bond between anions made or broken, so its mean needn't be the difference of the mean levels. A carrier counts as spread if under about half of it lies in a sphere of 15 atoms' volume. So small a cell can't hold a shallow, hydrogen-like state. A state with no unpaired electron is spin-restricted. Each method has its own state of each charge, which is the lowest that it found, except that one with a spread carrier has to be 0.7 eV lower to count, and one with a carrier trapped elsewhere 0.5 eV. Charges that weren't tried can be lower, as the film itself can trap further carriers. A bond is any contact within 0.45 Å of the covalent radii's sum that no third atom bridges at over 80°. Formation energies have the Fermi level at the method's own valence edge, and exchange atoms with bcc Li. They leave out what the glass itself gained, where undoing the defect shows a gain. If the Li held all the change, its formal valence would be the charge. An atom's spin or share is that in its Voronoi cell.", "charges_tried": ["+1", "0"], "site": "2 of 6", "place_angstrom": [5.7, 9.3, 8.44], "the_host_cells_atoms_by_number_of_bonds_in_r2scan": {"N": {"3": 44}, "O": {"2": 21, "3": 1}, "Si": {"4": 43, "5": 1}}, "structure_before_relaxing_made_from_the_r2scan_host": {"lattice_angstrom": [[11.263, -0.016, 0.034], [-0.017, 10.903, 0.056], [0.034, 0.056, 10.665]], "positions_angstrom": {"N1": [6.02, 0.72, 3.54], "N2": [8.65, 7.94, 7.77], "N3": [4.71, 7.51, 4.01], "N4": [7.74, 3.04, 8.18], "N5": [6.32, 3.41, 5.76], "N6": [2.37, 7.29, 5.45], "N7": [6.5, 10.7, 0.97], "N8": [9.62, 5.68, 1.91], "N9": [10.69, 3.6, 8.2], "N10": [6.73, 6.62, 5.93], "N11": [1.25, 10.53, 1.09], "N12": [2.36, 8.03, 0.31], "N13": [1.79, 3.39, 8.07], "N14": [4.74, 6.95, 9.86], "N15": [2.64, 7.97, 8.29], "N16": [6.69, 5.69, 8.48], "N17": [4.61, 8.49, 6.54], "N18": [7.08, 6.24, 0.83], "N19": [3.99, 10.61, 2.2], "N20": [11.16, 1.14, 9.6], "N21": [6.16, 3.87, 10.51], "N22": [10.05, 3.63, 3.53], "N23": [0.13, 8.1, 6.72], "N24": [7.45, 0.67, 6.04], "N25": [9.88, 1.01, 4.5], "N26": [3.45, 3.3, 0.99], "N27": [0.91, 2.76, 0.24], "N28": [10.05, 10.53, 7.37], "N29": [9.3, 9.41, 5.38], "N30": [0.41, 9.38, 9.29], "N31": [7.08, 8.58, 10.02], "N32": [9.05, 10.04, 9.87], "N33": [0.37, 3.45, 5.36], "N34": [3.88, 5.75, 7.33], "N35": [4.93, 4.99, 4.56], "N36": [2.87, 6.47, 2.73], "N37": [0.07, 6.18, 4.13], "N38": [4.34, 9.75, 10.13], "N39": [4.14, 2.52, 3.79], "N40": [4.3, 4.11, 8.98], "N41": [4.5, 10.82, 5.25], "N42": [9.05, 2.83, 6.14], "N43": [6.81, 9.15, 4.66], "N44": [0.33, 7.7, 1.61], "O45": [0.87, 5.58, 6.73], "O46": [2.13, 9.99, 6.81], "O47": [8.67, 4.71, 10.08], "O48": [5.34, 8.25, 1.4], "O49": [2.15, 9.01, 3.32], "O50": [10.62, 1.09, 1.84], "O51": [9.45, 7.24, 10.31], "O52": [1.65, 5.37, 0.57], "O53": [4.24, 11.06, 7.78], "O54": [6.55, 0.19, 8.98], "O55": [9.15, 7.69, 3.39], "O56": [7.66, 3.94, 2.01], "O57": [3.64, 3.22, 6.32], "O58": [5.13, 4.85, 2.14], "O59": [8.9, 5.35, 7.1], "O60": [8.79, 10.11, 2.89], "O61": [8.21, 1.54, 2.19], "O62": [2.38, 0.68, 3.57], "O63": [4.5, 1.57, 9.88], "O64": [5.68, 2.27, 1.63], "O65": [7.86, 5.13, 4.17], "O66": [1.39, 3.97, 2.74], "Si67": [9.17, 3.78, 7.54], "Si68": [4.98, 9.83, 1.1], "Si69": [5.76, 7.96, 5.31], "Si70": [3.78, 10.08, 6.59], "Si71": [7.27, 4.25, 9.29], "Si72": [7.35, 10.28, 10.2], "Si73": [10.47, 6.95, 2.75], "Si74": [2.31, 10.43, 2.49], "Si75": [4.16, 0.69, 3.67], "Si76": [7.44, 2.35, 6.53], "Si77": [3.55, 8.22, 9.74], "Si78": [7.74, 6.49, 7.34], "Si79": [1.84, 6.79, 1.35], "Si80": [8.65, 8.37, 9.45], "Si81": [8.77, 5.95, 0.44], "Si82": [2.97, 7.76, 3.92], "Si83": [6.52, 4.7, 1.21], "Si84": [4.6, 3.12, 10.29], "Si85": [6.26, 10.78, 5.0], "Si86": [4.7, 3.4, 5.12], "Si87": [1.82, 3.86, 1.15], "Si88": [3.39, 7.29, 6.86], "Si89": [8.44, 8.99, 4.02], "Si90": [8.8, 4.58, 2.96], "Si91": [10.44, 10.63, 9.03], "Si92": [3.3, 4.08, 7.65], "Si93": [0.54, 2.77, 9.19], "Si94": [6.69, 1.04, 2.08], "Si95": [9.17, 0.13, 5.87], "Si96": [4.92, 0.19, 9.16], "Si97": [4.42, 5.98, 3.3], "Si98": [4.96, 5.7, 8.7], "Si99": [6.57, 5.06, 5.15], "Si100": [0.39, 1.11, 0.57], "Si101": [9.43, 0.71, 2.86], "Si102": [6.05, 7.44, 0.16], "Si103": [0.29, 4.42, 3.88], "Si104": [0.62, 4.0, 6.96], "Si105": [0.92, 8.96, 0.34], "Si106": [0.73, 6.83, 5.68], "Si107": [1.29, 8.92, 7.8], "Si108": [9.85, 8.82, 6.84], "Si109": [4.48, 3.11, 2.29], "Si110": [10.15, 2.64, 4.91], "Li111": [5.7, 9.3, 8.44]}}, "gap_in_hse06_ev": 4.63, "gap_in_r2scan_ev": 3.67, "levels": [{"charges": "+1/0", "above_valence_edge_in_hse06_ev": 3.77, "below_conduction_edge_in_hse06_ev": 0.85, "above_valence_edge_in_r2scan_ev": 3.04, "notes_on_hse06": ["Here a carrier lies mainly on the film's atoms beyond the defect's first neighbours at charge 0, in a trap that the film has anyway or that the defect made."]}], "states_in_hse06": [{"charge": "+1", "unpaired_electrons": 0, "lowest_of_the_charges_tried_at_fermi_levels": "below 3.77 eV", "formation_energy_in_r2scan_ev": -2.74, "correction_included_in_hse06_ev": 0.34, "bonds_of_the_added_Li": "O at 1.90, N at 2.09, N at 2.43 Å", "unpaired_electrons_tried_in_either_method": [0], "starts": {"HSE06": 1, "r²SCAN": 8}, "largest_force_ev_per_angstrom": 0.036, "relaxed_positions_of_atoms_that_moved_over_0.15_angstrom": {"Li111": [7.19, 9.99, 7.54]}}, {"charge": "0", "unpaired_electrons": 1, "carriers": "some trapped elsewhere in the film", "lowest_of_the_charges_tried_at_fermi_levels": "above 3.77 eV", "formation_energy_in_r2scan_ev": 0.3, "bonds_of_the_added_Li": "O at 1.89, N at 2.06, N at 2.41 Å", "atoms_with_most_spin": [{"atom": "Si105", "spin": 0.5, "from_the_added_atom_angstrom": 6.0, "bonds": "N at 1.78, N at 1.85, N at 2.00, N at 2.02 Å"}, {"atom": "N44", "spin": 0.1, "from_the_added_atom_angstrom": 7.0, "bonds": "Si at 1.68, Si at 1.72, Si at 2.02 Å"}, {"atom": "N30", "spin": 0.1, "from_the_added_atom_angstrom": 4.7, "bonds": "Si at 1.72, Si at 1.73, Si at 2.00 Å"}], "unpaired_electrons_tried_in_either_method": [1], "starts": {"HSE06": 2, "r²SCAN": 22}, "largest_force_ev_per_angstrom": 0.022, "relaxed_positions_of_atoms_that_moved_over_0.15_angstrom": {"N30": [0.45, 9.46, 9.11], "N44": [0.35, 7.62, 1.79], "O46": [2.17, 9.98, 6.66], "Si105": [0.74, 9.02, 0.38], "Li111": [7.33, 10.04, 7.57]}}]}